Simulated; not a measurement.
{"formula": "Ca2Pd2Ag", "space_group": "Immm", "property": "surface energy and work function", "of": {"face": "(0 1 1)", "termination": "half a plane of Ag, with Pd at 1.28 Å beneath it as cut"}, "method": {"name": "r²SCAN on a slab", "program": "dft", "known_error": "In our r²SCAN tests, work functions were 0.2 eV too low on average and up to 0.7 (37 faces of 16 crystals), and five elements' mean surface energies within 21% of measurement; compounds' are untested."}, "notes": ["The surface stress is rough: in our test on one face of a metal, it went from 0.8 to 1.9 N/m with the mesh and the thickness.", "The cut leaves half of one plane on each side, and a face that ends in a whole plane can have very different values.", "The slab is bare and stoichiometric. A learned potential (PET-OMat) chose its cut and starting positions, from which r²SCAN relaxed it. A reconstruction may have been missed, and no other thickness was tried."], "values": {"surface_energy_J_per_m2": 0.97, "work_function_eV": 3.61, "tensile_surface_stress_averaged_over_directions_N_per_m": 0.8, "outer_atoms_move_out_from_slab_middle_A": {"Ag": -0.2}}, "structure": {"cell": {"a": 4.475, "b": 5.787, "c": 8.421}, "sites": [["Ca", "4i", 0, 0, 0.2975], ["Pd", "4g", 0, 0.2689, 0], ["Ag", "2b", 0, 0.5, 0.5]], "relaxed_in": "r²SCAN", "starting_structure": "a calculated one from the Materials Project", "slab": {"atoms": 30, "thickness_A": 14.3, "surface_cell": {"a": 5.58, "b": 8.44, "gamma": 76.4}}}, "ground_state": {"method": "r²SCAN", "program": "dft", "energy_above_hull_meV_per_atom": 0, "magnetic_order": "none"}, "notes_on_the_results": {"notes": ["The cut breaks 17.5 Ca–Ag (3.36 Å), 8.7 Ca–Ca (3.74 Å), 8.7 Ca–Pd (2.95 Å), 8.7 Pd–Ag (2.73 Å) and 4.4 Pd–Pd (3.11 Å) bonds per nm², for the two new faces together.", "Another cut of this face gives 0.97 J/m²."]}, "run_times": {"this_property": ["The learned potential PET-OMat, first guess at the structure, which DFT may not use (5 atoms): 8 s on 4 vCPUs (Intel Xeon).", "The learned potential PET-OMat, screening and relaxations of candidate slabs, 3 runs (at most 112 atoms): from 34 s (1 face) to 78 s (12 faces) on 16 vCPUs, summing to 2.5 min.", "r²SCAN relaxation in a fixed cell, 2 runs (cell with vacuum): 42 s (15 atoms, 81 k-points, 3 steps) and 96 s (20 atoms, 63 k-points, 4 steps) on 4 vCPUs (Intel Xeon).", "r²SCAN single point, 5 runs: from 45 s (15 atoms, 169 k-points, cell with vacuum) to 2.0 min (20 atoms, 130 k-points, cell with vacuum) on 4 vCPUs, summing to 6.2 min.", "r²SCAN relaxation in a fixed cell, 3 runs (cell with vacuum, 4 steps): from 25 s (20 atoms, 49 k-points) to 1.7 min (40 atoms, 28 k-points) on 16 vCPUs, summing to 3.0 min.", "r²SCAN single point, 4 runs: from 25 s (20 atoms, 100 k-points, cell with vacuum) to 64 s (40 atoms, 60 k-points, cell with vacuum) on 16 vCPUs (AMD EPYC), summing to 2.9 min.", "r²SCAN single point (5 atoms, 1,700 k-points): 44 s on 4 vCPUs (Intel Xeon).", "Together these used 2.9 vCPU-hours.", "These runs were for 5 cuts of its faces together."]}}